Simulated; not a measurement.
{"formula": "Nb3Co3Ir2", "space_group": "Pmmm", "property": "Bader charges", "method": {"name": "r²SCAN, with Bader's analysis of the density", "program": "our DFT code", "known_error": "In our tests on over 100 crystals, our DFT code's and VASP's mean charges of an element differed by 0.01 e in the median, and by about 0.3 e at most, in perchlorates, where our DFT code's match a calculation with all the electrons."}, "notes": ["Sites are numbered by element in the order of the structure's list, and are given only where an element's atoms differ by 0.05 e or more.", "A Bader charge is not an oxidation state: in a salt it's usually smaller, and in an alloy it also counts how the atoms share the space.", "Our own script averages the atoms' charges, and gives any maximum of the density on a bond between two like atoms of a non-metal or metalloid to those atoms.", "Electrons between the atoms, as in an electride, count as an atom's unless the density has a maximum there.", "The values leave out spin–orbit coupling.", "The remaining notes are on the crystal's structure and ground state.", "r²SCAN puts the magnetic metals Cr, Fe and Co too low in energy beside many of their compounds, so one that has been made can seem unstable, most of all where that element is among its competing phases.", "r²SCAN can give a metal moments that are too large, or that the real one lacks, and can choose the wrong order."], "caution": "The crystal's structure or ground state is in some doubt; see the notes after the results.", "structure": {"cell": {"a": 3.739, "b": 3.839, "c": 7.891}, "sites": [["Nb", "1a", 0, 0, 0], ["Nb", "2r", 0, 0.5, 0.2747], ["Co", "1c", 0, 0, 0.5], ["Co", "1f", 0.5, 0.5, 0], ["Co", "1h", 0.5, 0.5, 0.5], ["Ir", "2s", 0.5, 0, 0.267]], "relaxed_in": "r²SCAN", "starting_structure": "a calculated one from the Alexandria database"}, "values": {"mean_charges_e": {"Nb": 1.18, "Co": -0.24, "Ir": -1.41}, "charges_of_unlike_sites_e": {"Nb1": 1.05, "Nb2": 1.24, "Co1": -0.15, "Co2": -0.36, "Co3": -0.2}, "mean_basin_volumes_Å3": {"Nb": 12.9, "Co": 12.0, "Ir": 19.3}}, "ground_state": {"method": "r²SCAN", "program": "our DFT code", "energy_above_hull_meV_per_atom": 81, "magnetic_order": "antiferromagnetic"}, "notes_on_the_results": {"notes": ["The remaining notes are on the crystal's structure and ground state.", "In its magnetic order, a distortion strains the crystal by up to 0.3%, which is averaged out in the structure that is given."]}, "run_times": {"this_property": ["Our DFT code, r²SCAN single point with Bader charges (16 atoms, 400 k-points, spin-polarised): 99 s on 16 vCPUs (AMD EPYC)."]}}